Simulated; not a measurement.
{"formula": "C12H24Cl2CuMn2N4O8", "space_group": "P-1", "property": "Bader charges", "method": {"name": "r²SCAN+rVV10, with Bader's analysis of the density", "program": "our DFT code", "known_error": "In our tests on over 100 crystals, our DFT code's and VASP's mean charges of an element differed by 0.01 e in the median, and by about 0.3 e at most, in perchlorates, where our DFT code's match a calculation with all the electrons."}, "notes": ["Sites are numbered by element in the order of the structure's list, and are given only where an element's atoms differ by 0.05 e or more.", "A Bader charge is not an oxidation state: in a salt it's usually smaller, and in an alloy it also counts how the atoms share the space.", "Our own script averages the atoms' charges, and gives any maximum of the density on a bond between two like atoms of a non-metal or metalloid to those atoms.", "The remaining notes are on the crystal's structure and ground state.", "Without a U, the gap in r²SCAN+rVV10 of a compound with moments on an open d shell can be several times too narrow.", "r²SCAN+rVV10 can choose the wrong magnetic order, or give one to a crystal that really has none."], "caution": "The crystal's structure or ground state is in some doubt; see the notes after the results.", "values": {"mean_charges_e": {"N": -1.15, "H": 0.18, "Cu": 1.05, "Mn": 1.49, "C": 0.68, "O": -1.29, "Cl": -0.75}, "charges_of_unlike_sites_e": {"H1": 0.06, "H2": 0.03, "H3": 0.46, "H4": 0.07, "H5": 0.47, "H6": 0.43, "H7": 0.02, "H8": 0.04, "H9": 0.04, "H10": 0.43, "H11": 0.04, "H12": 0.03, "C1": 0.33, "C2": 1.7, "C3": 0.34, "C4": 0.01, "C5": 1.7, "C6": 0.01}, "mean_basin_volumes_Å3": {"N": 12.8, "H": 5.5, "Cu": 10.7, "Mn": 10.8, "C": 7.1, "O": 16.1, "Cl": 32.6}}, "structure": {"cell": {"a": 6.536, "b": 8.215, "c": 10.777, "alpha": 110.88, "beta": 95.15, "gamma": 107.15}, "sites": [["N", "2i", 0.1315, 0.9479, 0.1514], ["N", "2i", 0.2323, 0.2529, 0.0599], ["H", "2i", 0.0399, 0.7133, 0.2069], ["H", "2i", 0.1016, 0.6721, 0.0439], ["H", "2i", 0.1089, 0.0298, 0.2427], ["H", "2i", 0.173, 0.0597, 0.5997], ["H", "2i", 0.2071, 0.3467, 0.1448], ["H", "2i", 0.2965, 0.9822, 0.1573], ["H", "2i", 0.302, 0.4567, 0.9736], ["H", "2i", 0.2937, 0.2307, 0.8698], ["H", "2i", 0.3114, 0.0411, 0.4663], ["H", "2i", 0.3828, 0.2452, 0.0845], ["H", "2i", 0.4369, 0.8568, 0.3092], ["H", "2i", 0.494, 0.3447, 0.7561], ["Cu", "1a", 0, 0, 0], ["Mn", "2i", 0.1134, 0.6405, 0.6374], ["C", "2i", 0.0234, 0.7478, 0.1183], ["C", "2i", 0.1995, 0.2714, 0.5274], ["C", "2i", 0.2169, 0.3075, 0.9441], ["C", "2i", 0.2936, 0.1404, 0.5598], ["C", "2i", 0.3097, 0.6561, 0.3903], ["C", "2i", 0.4895, 0.757, 0.3368], ["O", "2i", 0.0847, 0.2157, 0.409], ["O", "2i", 0.1589, 0.5104, 0.3049], ["O", "2i", 0.2348, 0.4272, 0.6218], ["O", "2i", 0.3176, 0.7244, 0.5159], ["Cl", "2i", 0.3139, 0.867, 0.8554]], "relaxed_in": "r²SCAN+rVV10", "starting_structure": "a measured one from the Crystallography Open Database"}, "ground_state": {"method": "r²SCAN+rVV10", "program": "our DFT code", "energy_above_hull_meV_per_atom": 115, "magnetic_order": "ferrimagnetic", "kind_of_order_is_decided_in_this_method": false}, "notes_on_the_results": {"notes": ["The remaining notes are on the crystal's structure and ground state.", "The magnetic order is undecided, since the lowest states are too close to rank with confidence."]}, "run_times": {"this_property": ["Our DFT code, r²SCAN+rVV10 single point with Bader charges (53 atoms, 90 k-points, spin-polarised): 4.0 min on 16 vCPUs (AMD EPYC)."]}}